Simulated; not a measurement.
{"compound": "Zr2(hmds)2(NMe2)4Cl2", "formula": "C20H60Cl2N6Si4Zr2", "g_per_mol": 750.4, "ligands_with_charges_guessed_from_their_bond_lengths": {"hmds": "C[Si](C)(C)[N-][Si](C)(C)C, bound by 1 N", "NMe2": "C[N-]C, bound by 1 N", "Cl": "[Cl-], bound by 1 Cl to 2 metal atoms"}, "crystal": "The start is a measured structure (at 173 K, Yu et al., 2009, doi:10.1021/om900070k; COD 4069182). As it's used here, it's in C2/c and is made of molecules, with 2 C20H60Cl2N6Si4Zr2 in a primitive cell.", "method": "Plane-wave PAW DFT in VASP 6.6.1, at 520 eV, without spin–orbit coupling. rev-vdW-DF2 relaxed the crystal, with its cell and in its starting symmetry unless a mode at Γ proved clearly unstable, and the free molecule. r²SCAN-D4, r²SCAN+rVV10 and, in all but the dearest crystals, PBE0-D4 are single points on those structures. The compound is taken to stay this crystal and to evaporate whole: melting, other crystal forms, the loss of a ligand and decomposition weren't calculated, so a value doesn't show that it can be sublimed. Each molecule is in a cube that keeps it over 9 Å from its images, with a dipole correction. The crystal's k-mesh is 2×2×1 for its energies, in a primitive cell of 10.3×13.5×14.8 Å, and repeats over at least 10.5 Å for its relaxation. PBE0's exact exchange is cut off at 7 Å in both phases. No other size of molecule was tried in the vapour. Its vibrations weren't calculated, so it has no vapour pressure, and the crystal's stability is untested.", "known_errors": ["In a check against measurements, rev-vdW-DF2 met our marks for enthalpies and temperatures, but missed our mark for changes between like compounds. They're mostly halides, carbonyls, cyclopentadienyls and β-diketonates, with no amide or alkoxide. Some vibrations, single points and gases' shapes were redone after its first scores.", "On 69 measured crystals the enthalpy's mean error was 13% in rev-vdW-DF2, 13% in r²SCAN-D4, 19% in r²SCAN+rVV10 and 11% in PBE0-D4, with biases of +8%, +3%, +17% and +3%. Part of that is the measurements', as two of one compound differ by 13% on average, in the 39 that have several. In rev-vdW-DF2 the change between 92 like pairs was off by 14 kJ/mol (81% of its mean size), with the right sign in 40 of the 53 changes of 10 kJ/mol or more.", "On 29, the kelvins at which a measured pressure is reached were off by 8%, 12%, 8% and 12%, in that order of methods, and the pressures by a mean 1.0, 1.6, 1.0 and 1.7 powers of ten. For the 16 metal-organics, hypothetical packings included, log10 of the calculated pressure over the measured one averaged +1.2, +1.9, +0.1 and +2.4, and 9 M(acac)3's entropies of sublimation were 12 to 20% too high, which r²SCAN+rVV10's high enthalpies offset.", "Hypothetical packings were off by 24% in 25 enthalpies and 15% in 6 temperatures, in rev-vdW-DF2. The worst temperature, ZrBr4's, was off by -44%.", "A second DFT program, our DFT code, repeated 44 early crystals' static energies on the same structures. It differed by a mean 1.5% in r²SCAN+rVV10, but was always lower in rev-vdW-DF2: by 4 to 7% for compounds with carbon, and by up to 18% for halides.", "In small crystals, 680 eV (six tested) or finer grids (five) moved the static energies by 0.6% at most. Another 3 Å on the least vacuum and the mesh's least repeat (eleven) moved them by up to 0.3%, or 2% in SbI3. A larger cell for the vibrations moved six crystals' entropies by up to 1.6%, and their lowest optical modes by up to 7%, but in 39 whose first cell had forces of over 0.04 eV/Å it moved the entropy by up to 6%, and in 17 of those a low mode by 10 to 58%. ", "For a random 30 early molecules of over 35 atoms, a longer search of the gas's shapes, from another seed, gained at most 0.6 kJ/mol (0.3% of the static energy). "], "spin": {"net_unpaired_electrons": "0", "about": "No other spin of the crystal's own molecule was calculated. The monomer's spin was chosen separately."}, "sublimation": [{"change": "Zr2(hmds)2(NMe2)4Cl2, crystal → Zr2(hmds)2(NMe2)4Cl2, gas", "static_energy_kJ_per_mol": {"rev-vdW-DF2": 171.7, "r²SCAN-D4": 146.7, "r²SCAN+rVV10": 172.6, "PBE0-D4": 140.9, "range": "31.7 kJ/mol, 20% of their mean size"}, "enthalpy_at_298_K_kJ_per_mol_guessed_as_2RT_less": {"rev-vdW-DF2": 166.8, "r²SCAN-D4": 141.8, "r²SCAN+rVV10": 167.6, "PBE0-D4": 135.9, "range": "31.7 kJ/mol, 21% of their mean size"}}, {"change": "1/2 Zr2(hmds)2(NMe2)4Cl2, crystal → ZrC10ClH30N3Si2 (the monomer), gas", "static_energy_kJ_per_mol": {"rev-vdW-DF2": 124.6, "r²SCAN-D4": 109.8, "r²SCAN+rVV10": 129.5, "PBE0-D4": 97.6, "range": "31.9 kJ/mol, 28% of their mean size"}, "enthalpy_at_298_K_kJ_per_mol_guessed_as_2RT_less": {"rev-vdW-DF2": 119.6, "r²SCAN-D4": 104.8, "r²SCAN+rVV10": 124.5, "PBE0-D4": 92.6, "range": "31.9 kJ/mol, 29% of their mean size"}}], "parts_of_the_first_static_energy_kJ_per_mol": {"parting_the_rigid_molecules_in_rev-vdW-DF2": 181.6, "their_relaxing_in_the_gas_in_rev-vdW-DF2": -9.9, "the_D4_term_of_r²SCAN-D4": 111.3, "the_D4_term_of_PBE0-D4": 172.0}, "in_rev-vdW-DF2": {"mean_bonds_Å": {"measured": {"Zr–Cl": 2.672, "Zr–N": 2.047}, "relaxed_crystal": {"Zr–Cl": 2.69, "Zr–N": 2.062}, "gas": {"Zr–Cl": 2.676, "Zr–N": 2.063}}, "crystal": {"density_g_per_cm3": 1.352, "short_contacts_between_molecules_Å": {"C···H": 2.79, "H···H": 2.25, "C···C": 3.67}, "space_group": "C2/c", "hall_symbol": "-C 2yc", "cell_Å_and_degrees": [24.95, 10.307, 14.778, 90.0, 104.108, 90.0], "fractional_sites": "Zr 0.8343 0.2170 0.4995; Cl 0.7330 0.2833 0.3881; Si 0.8972 0.2831 0.3249; Si 0.8615 0.5005 0.4410; N 0.9014 0.2039 0.6119; N 0.8366 0.0301 0.4523; N 0.8696 0.3365 0.4167; C 0.9552 0.2645 0.6221; C 0.9000 0.1292 0.6951; C 0.7950 0.9739 0.3753; C 0.8778 0.9321 0.4912; C 0.9529 0.1580 0.3670; C 0.9309 0.4188 0.2729; C 0.8405 0.2149 0.2287; C 0.8142 0.5882 0.3416; C 0.9294 0.5894 0.4783; C 0.8274 0.5075 0.5419; H 0.9645 0.3342 0.6812; H 0.9569 0.3162 0.5579; H 0.9886 0.1904 0.6364; H 0.9342 0.0573 0.7107; H 0.9051 0.1926 0.7575; H 0.8609 0.0762 0.6865; H 0.8140 0.9362 0.3201; H 0.7632 0.0451 0.3438; H 0.7741 0.8906 0.3998; H 0.8585 0.8486 0.5187; H 0.9108 0.9720 0.5477; H 0.8970 0.8924 0.4366; H 0.9853 0.1963 0.4255; H 0.9727 0.1324 0.3102; H 0.9366 0.0682 0.3907; H 0.9037 0.5031 0.2515; H 0.9422 0.3819 0.2099; H 0.9692 0.4530 0.3211; H 0.8565 0.1866 0.1682; H 0.8077 0.2878 0.2052; H 0.8212 0.1288 0.2513; H 0.8301 0.5939 0.2784; H 0.8071 0.6886 0.3618; H 0.7738 0.5388 0.3231; H 0.9228 0.6828 0.5104; H 0.9475 0.6104 0.4190; H 0.9599 0.5340 0.5304; H 0.7832 0.4816 0.5211; H 0.8293 0.6091 0.5662; H 0.8477 0.4494 0.6037"}, "gas": {"Zr2(hmds)2(NMe2)4Cl2": {"search": "The learned potential OrbMol-v2 relaxed 40 shaken starts, with any groups turned, and no other isomer tried. DFT relaxed the shape that it has in the crystal's start, and the potential's lowest. They ended within 0.3 kJ/mol.", "ligand_atoms_at_bonding_distance": "Zr has 2 Cl and 3 N (×2)", "dipole_D": 0.0, "structure_Å": "Zr -1.765 -0.086 1.167; Zr 1.765 0.086 -1.167; Cl 0.459 1.419 0.675; Cl -0.459 -1.419 -0.675; Si -3.061 2.422 3.075; Si 3.061 -2.422 -3.075; Si -3.111 2.541 0.002; Si 3.111 -2.541 -0.002; N -3.388 -1.320 0.883; N -1.055 -0.835 2.940; N 3.388 1.320 -0.883; N 1.055 0.835 -2.940; N -2.779 1.698 1.501; N 2.779 -1.698 -1.501; C -4.792 -0.930 0.913; C -3.268 -2.734 0.543; C -0.018 -0.203 3.750; C -1.533 -2.044 3.599; C 4.792 0.930 -0.913; C 3.268 2.734 -0.543; C 0.018 0.203 -3.750; C 1.533 2.044 -3.599; C -3.575 1.105 4.316; C -4.458 3.691 3.044; C -1.512 3.312 3.670; C 3.575 -1.105 -4.316; C 4.458 -3.691 -3.044; C 1.512 -3.312 -3.670; C -2.183 4.174 -0.105; C -4.946 2.839 -0.300; C -2.522 1.445 -1.426; C 2.183 -4.174 0.105; C 4.946 -2.839 0.300; C 2.522 -1.445 1.426; H -5.272 -1.065 -0.079; H -4.893 0.121 1.212; H -5.358 -1.554 1.633; H -3.845 -3.358 1.255; H -3.663 -2.941 -0.472; H -2.221 -3.068 0.568; H -0.421 0.118 4.733; H 0.406 0.675 3.245; H 0.812 -0.910 3.951; H -0.713 -2.782 3.716; H -2.346 -2.510 3.028; H -1.915 -1.820 4.616; H 5.272 1.065 0.079; H 4.893 -0.121 -1.212; H 5.358 1.554 -1.633; H 3.845 3.358 -1.255; H 3.663 2.941 0.472; H 2.221 3.068 -0.568; H 0.421 -0.118 -4.733; H -0.406 -0.675 -3.245; H -0.812 0.910 -3.951; H 0.713 2.782 -3.716; H 2.346 2.510 -3.028; H 1.915 1.820 -4.616; H -4.471 0.566 3.965; H -3.822 1.571 5.284; H -2.783 0.362 4.485; H -4.270 4.531 2.357; H -4.566 4.114 4.056; H -5.423 3.235 2.771; H -1.678 3.765 4.662; H -1.233 4.118 2.973; H -0.650 2.633 3.750; H 4.471 -0.566 -3.965; H 3.822 -1.571 -5.284; H 2.783 -0.362 -4.485; H 4.270 -4.531 -2.357; H 4.566 -4.114 -4.056; H 5.423 -3.235 -2.771; H 1.678 -3.765 -4.662; H 1.233 -4.118 -2.973; H 0.650 -2.633 -3.750; H -2.517 4.891 0.661; H -2.337 4.645 -1.091; H -1.102 4.009 0.031; H -5.079 3.283 -1.302; H -5.395 3.527 0.430; H -5.518 1.898 -0.278; H -1.427 1.403 -1.533; H -2.912 1.896 -2.356; H -2.917 0.413 -1.407; H 2.517 -4.891 -0.661; H 2.337 -4.645 1.091; H 1.102 -4.009 -0.031; H 5.079 -3.283 1.302; H 5.395 -3.527 -0.430; H 5.518 -1.898 0.278; H 1.427 -1.403 1.533; H 2.912 -1.896 2.356; H 2.917 -0.413 1.407"}, "ZrC10ClH30N3Si2 (the monomer)": {"search": "The learned potential OrbMol-v2 relaxed 40 shaken starts, with its groups turned and its ligands swung about the metal. DFT relaxed the shape that it has in the crystal's start, and the potential's lowest. They ended within 0.3 kJ/mol. A longer search with the potential, from another seed, then proposed a form. DFT relaxed that, which gained under 0.3 kJ/mol, if anything.", "net_unpaired_electrons": 0, "ligand_atoms_at_bonding_distance": "Zr has 1 Cl and 3 N", "dipole_D": 2.82, "structure_Å": "Zr -0.192 -0.173 0.947; Cl 1.624 -0.308 2.552; Si -0.062 1.574 -1.981; Si 1.358 -1.134 -1.678; N -1.563 -1.671 1.040; N -1.262 1.423 1.619; N 0.323 0.136 -1.044; C -2.252 -2.421 0.008; C -1.878 -2.131 2.387; C -0.522 2.637 1.933; C -2.671 1.537 1.950; C -1.835 2.121 -1.670; C 0.075 1.299 -3.843; C 1.127 2.963 -1.532; C 3.053 -0.466 -2.147; C 0.589 -2.034 -3.145; C 1.619 -2.452 -0.346; H -1.980 -3.496 0.031; H -2.001 -2.023 -0.986; H -3.352 -2.359 0.134; H -2.961 -2.031 2.605; H -1.599 -3.193 2.534; H -1.331 -1.539 3.142; H 0.554 2.510 1.723; H -0.614 2.898 3.006; H -0.883 3.503 1.341; H -3.198 0.603 1.710; H -3.155 2.358 1.383; H -2.815 1.757 3.028; H -2.540 1.292 -1.848; H -2.101 2.939 -2.361; H -1.988 2.477 -0.642; H 1.072 0.971 -4.172; H -0.136 2.258 -4.346; H -0.664 0.568 -4.207; H 0.905 3.873 -2.113; H 2.168 2.672 -1.749; H 1.072 3.227 -0.465; H 3.704 -1.277 -2.514; H 3.542 -0.010 -1.272; H 2.998 0.298 -2.938; H 1.183 -2.935 -3.373; H 0.551 -1.422 -4.056; H -0.437 -2.364 -2.915; H 2.187 -2.102 0.529; H 2.214 -3.256 -0.813; H 0.686 -2.920 0.009"}}}, "run_times": ["r²SCAN single point on a molecule, to choose its spin, in VASP (94 atoms): 92 s on 32 vCPUs (AMD EPYC).", "rev-vdW-DF2 relaxation of a crystal and its cell in VASP (188 atoms): 1,764 s on 16 vCPUs (AMD EPYC).", "single points on a crystal, up to r²SCAN+rVV10, in VASP (188 atoms): 3,281 s on 16 vCPUs (AMD EPYC).", "single points on a crystal, up to PBE0, in VASP (188 atoms): 26,129 s on 32 vCPUs (AMD EPYC).", "rev-vdW-DF2 single point on a molecule in its crystal's shape, in VASP (94 atoms): 242 s on 32 vCPUs (Intel Xeon).", "a search of a molecule's shapes, with the learned potential OrbMol-v2, 3 runs (47 to 94 atoms): 150 to 761 s each on 8 vCPUs (AMD EPYC, Intel Xeon).", "rev-vdW-DF2 relaxation of a molecule in VASP, 2 runs (94 atoms): 1,181 to 1,284 s each on 32 vCPUs (AMD EPYC).", "single points on a molecule, up to r²SCAN+rVV10, in VASP (94 atoms): 1,183 s on 32 vCPUs (AMD EPYC).", "single points on a molecule, up to PBE0, in VASP (94 atoms): 1,745 s on 32 vCPUs (AMD EPYC).", "r²SCAN single point on a molecule, to choose its spin, in VASP (47 atoms): 70 s on 16 vCPUs (AMD EPYC).", "rev-vdW-DF2 relaxation of a molecule in VASP, 3 runs (47 atoms): 655 to 880 s each on 16 vCPUs (AMD EPYC).", "single points on a molecule, up to r²SCAN+rVV10, in VASP (47 atoms): 903 s on 16 vCPUs (Intel Xeon).", "single points on a molecule, up to PBE0, in VASP (47 atoms): 588 s on 16 vCPUs (AMD EPYC)."]}